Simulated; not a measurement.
{"formula": "Rb3SrCe2O6", "space_group": "C2/m", "property": "magnetic ground state among collinear orders", "method": {"name": "r²SCAN+U (U = 1 eV on Ce)", "program": "dft", "known_error": "On oxides and halides of Ce and uranium we have tested it on only two measured magnets, which are too few to give its error."}, "notes": ["The moments are spins alone, and a site's is that within a sphere whose radius is about 0.4 of its atom's shortest bond.", "The polarisation is averaged over about 0.1 eV.", "The electrons with a U may settle in several states, and this is the lowest that a search found in this cell. The moment on Ce is the spin alone, without the orbital moment, which opposes the spin and is usually larger."], "caution": "Some of these results are doubtful; see the notes after them.", "values": {"magnetic_order": "ferromagnetic", "kind_of_order_is_decided_in_this_method": false, "net_moment_μB_per_formula_unit": 1.0, "magnetisation_T": 0.052, "site_moments_μB": {"Ce": 0.49}, "spin_polarisation_at_fermi_level_percent": 100, "whole_band_gap_of_the_insulating_spin_eV": 4.12, "list_of_orders": [{"order": "parallel spins", "energy_meV_per_magnetic_atom": 0}, {"order": "spins opposed in none of the Ce–Ce pairs at 3.65 Å and all at 6.85 Å", "energy_meV_per_magnetic_atom": 0.0}, {"order": "spins opposed in 1/3 of the Ce–Ce pairs at 3.65 Å and all at 6.85 Å", "energy_meV_per_magnetic_atom": 4.1}, {"order": "spins opposed in 1/3 of the Ce–Ce pairs at 3.65 Å and none at 6.85 Å", "energy_meV_per_magnetic_atom": 4.1}, {"order": "spins opposed in all of the Ce–Ce pairs at 3.65 Å and half at 6.85 Å", "energy_meV_per_magnetic_atom": 15.4}]}, "structure": {"cell": {"a": 6.324, "b": 10.948, "c": 6.854, "beta": 107.91}, "sites": [["Rb", "2a", 0, 0, 0], ["Rb", "4g", 0, 0.3369, 0], ["Sr", "2d", 0, 0.5, 0.5], ["Ce", "4h", 0, 0.1668, 0.5], ["O", "4i", 0.2032, 0, 0.6807], ["O", "8j", 0.2395, 0.3212, 0.6822]], "relaxed_in": "r²SCAN+U (U = 1 eV on Ce)", "starting_structure": "a guess, made by putting other elements into another crystal's structure, and relaxing or resizing it with learned potentials"}, "ground_state": {"method": "r²SCAN+U", "program": "dft", "energy_above_hull_meV_per_atom": 0}, "notes_on_the_results": {"notes": ["By their coarse meshes of k-points, the list's energies can be several meV off.", "The magnetic order is undecided, since the lowest states are too close to rank with confidence. One of them has opposed spins and no net moment, and the values are for another.", "This is the lowest state found from 14 collinear starts. The list's distances and energies, per Ce, are from rougher runs with fewer k-points, on the structure relaxed from parallel spins. With the full k-points, and relaxed only where that promised a gain, the best other state lies within 0.1 meV per Ce of it. The list leaves out further states, from +4.2 up.", "The ground state's Fermi level lies less than 0.1 eV above a gap of about 2.4 eV, with 1 electron between them for every 12 atoms, and less than 0.1 eV below a gap of about 1.0 eV, with 1 hole between them for every 12 atoms. It is a half-metal, with its gap in the minority spin.", "The crystal comes out as a metal with its U, which suits insulators: a U favours moments, and an order of charges or orbitals that would open a gap can be missed."]}}